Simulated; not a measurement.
{"formula": "Hf2V4Zn3C3", "space_group": "C2/c", "property": "orbital make-up of the electronic states", "method": {"name": "r²SCAN, with Löwdin's projections of the states", "program": "our DFT code", "known_error": "In our tests on 61 crystals, our DFT code and VASP agreed within 0.05 eV on a centre and 1 point on a share nine times in ten, but another choice of orbitals often changes a share by 10 to 60% of itself, and typically moves a centre by 0.1 eV, or by 0.3 for an early metal's d and 0.7 for a metal's p."}, "notes": ["Our DFT code projects the states on free atoms' orbitals, made orthogonal by Löwdin's method, and our own script averages over energy, so counts and shares are approximate.", "A shell's centre is the mean energy of the middle 80% of its filled states, over all its element's atoms, and its marks are the means around their 10% and 90% points. Its count includes its share of the bonds, so a formally empty shell has one too.", "In our tests against measurement (in arXiv:1505.05245 and arXiv:2007.11150), r²SCAN put the d states of Zn and Cd 1.6 to 3.2 eV too high.", "Energies are from the Fermi level, and states are counted down to −17 eV. A shell may have gaps between its marks, so its centre is a mean and needn't be a level. Weight in a distant band can pull a mark far out, and the centre too.", "Densities of states are of both spins, and are converged to about 5%, except beside narrow peaks and in dips. Those at the Fermi level are averaged over about 0.1 eV, so beside a steep edge they take in its tail.", "The rest of the states lies in shells that aren't named, such as most elements' outer s, or in no orbital, as between the atoms. Most metals' empty p shells aren't projected on, so their neighbours' counts and shares take in part of that weight.", "These states are calculated without spin–orbit coupling, which would split Hf 5d."], "caution": "The crystal's structure or ground state is in some doubt; see the notes after the results.", "values": {"filled_shells": {"Hf 5d": {"electrons_per_atom": 3.2, "centre_eV": -2.81, "lower_mark_eV": null, "upper_mark_eV": -0.5}, "V 3d": {"electrons_per_atom": 3.9, "centre_eV": -2.39, "lower_mark_eV": -6.2, "upper_mark_eV": -0.4}, "Zn 3d": {"electrons_per_atom": 9.9, "centre_eV": -7.18, "lower_mark_eV": -7.7, "upper_mark_eV": -6.8}, "C 2p": {"electrons_per_atom": 3.3, "centre_eV": -4.24, "lower_mark_eV": -5.8, "upper_mark_eV": -2.8}}, "states_at_the_fermi_level_per_eV_per_atom": 0.43, "mean_states_per_eV_per_atom_in_ranges_from_the_fermi_level": {"−1.5 to 0 eV": 0.61, "−0.3 to 0 eV": 0.55, "0 to 0.3 eV": 0.45, "0 to 1.5 eV": 0.58}, "shares_at_the_fermi_level_percent": {"V 3d": 65, "Hf 5d": 21, "C 2p": 3, "Zn 3d": 1, "the rest": 10}, "states_at_the_fermi_level_per_eV_per_atom_of_its_element": {"Hf 5d": 0.53, "V 3d": 0.84, "Zn 3d": 0.016, "C 2p": 0.057}}, "structure": {"cell": {"a": 9.023, "b": 5.202, "c": 13.388, "beta": 103.2}, "sites": [["Hf", "8f", 0.0418, 0.0802, 0.8876], ["V", "8f", 0.1096, 0.4076, 0.0772], ["V", "8f", 0.2282, 0.4211, 0.4228], ["Zn", "4e", 0, 0.4336, 0.25], ["Zn", "8f", 0.2425, 0.1577, 0.2519], ["C", "4c", 0.25, 0.25, 0], ["C", "8f", 0.0851, 0.2553, 0.4999]], "relaxed_in": "r²SCAN", "starting_structure": "a calculated one from the Open Quantum Materials Database"}, "ground_state": {"method": "r²SCAN", "program": "our DFT code", "energy_above_hull_meV_per_atom": 0, "magnetic_order": "ferromagnetic", "kind_of_order_is_decided_in_this_method": false}, "notes_on_the_results": {"notes": ["Part of Hf 5d lies far down, among the s bands, which pull its lower mark down to −8.1 eV, so that isn't given as a value.", "Within 1.5 eV of the Fermi level the density of states, per eV and atom and averaged over about 0.1 eV, is highest (0.81) at the lower end of that range. Within 1.5 eV of the Fermi level it is lowest (0.42) at +0.05 eV.", "The remaining notes are on the crystal's structure and ground state.", "The magnetic order is undecided, since the lowest states are too close to rank with confidence. DFT often gives a metal weak moments that the real one lacks, so this one's may not be real."]}, "run_times": {"this_property": ["Our DFT code, r²SCAN single point with density of states (24 atoms, 8×8×8 k-mesh, 15×15×15 k-mesh for the density of states, spin-polarised): 15 min on 16 vCPUs (Intel Xeon)."]}}